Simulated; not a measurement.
{"formula": "Cs3Sr2UO6", "space_group": "C2/m", "property": "effective masses", "method": {"name": "r²SCAN+U without spin–orbit coupling or phonons, as the bare bands' conductivity masses, averaged over each edge's carriers at 300 K", "program": "The DFT code and BoltzTraP2 26.3.1"}, "notes": ["A carrier's mass is the harmonic mean over directions.", "The distance to the next band is the least at one k-point, among the states within 0.1 eV of the edge.", "A density-of-states mass is that of one band with both spins which would hold as many carriers.", "The moments are held in their order, which a real crystal may have lost at 300 K. Another order, even of nearly the same energy, can halve or double a heavy mass.", "Values are capped at 50 mₑ. A heavier mass is only rough, and the interpolation's noise can make it far too light.", "These masses can depend strongly on the U, and with the same U two codes differed by a quarter in one of our tests. Real carriers in such a crystal may hop as small polarons, which are left out.", "In reality an actinide's 5f bands are much changed by spin–orbit coupling and by correlation, which are left out, so the figures for any edge that is made of them are only a rough guide.", "Coordinates of k are in the reciprocal axes of the conventional cell.", "The remaining notes are on the crystal's structure and ground state.", "The ground state's moments on uranium are the spins alone, without the orbital moments that spin–orbit coupling brings. The real moments on uranium, and their order, may be quite different, or they may vanish.", "In our tests on UO₂, CeO₂ and CeF₃, the gap in r²SCAN+U was about 1 to 3 eV too narrow (against the measured gaps in Chen and Kaltsoyannis, J. Phys. Chem. C 126, 11426, 2022; Lukens et al., Chemical Science, 2023; and Itoh et al., Journal of Luminescence, 2009).", "With spin–orbit coupling a gap in r²SCAN+U is usually too narrow, so it needn't be nearer the real one than the gap without.", "r²SCAN+U can choose the wrong magnetic order, or give one to a crystal that really has none."], "caution": "Some of these results are doubtful; see the notes after them.", "structure": {"cell": {"a": 6.405, "b": 11.085, "c": 7.161, "beta": 107.14}, "sites": [["Cs", "2a", 0, 0, 0], ["Cs", "4g", 0, 0.3311, 0], ["Sr", "4h", 0, 0.1665, 0.5], ["U", "2d", 0, 0.5, 0.5], ["O", "4i", 0.2691, 0, 0.6748], ["O", "8j", 0.2014, 0.3558, 0.6706]], "relaxed_in": "r²SCAN+U (U = 1 eV on uranium)", "starting_structure": "a calculated one from the Alexandria database"}, "values": {"electron_mass_mₑ": 0.68, "electron_masses_by_direction_mₑ": {"at 2° from a": 0.45, "along b": 0.65, "at 2° from the normal to the ab plane": 1.5}, "electron_density_of_states_mass_mₑ": 1.3, "effective_density_of_conduction_states_at_300_K_per_cm3": 3.8e+19, "conduction_bottom_at": "zone-boundary point k = (0.5, 0.5, −0.5)", "distance_to_the_next_conduction_band_of_its_spin_eV": 0.51, "distance_to_the_conduction_bottom_of_the_other_spin_eV": 0.01, "hole_mass_mₑ": "over 50", "hole_masses_by_direction_mₑ": {"along [101]": "over 50", "along b": "over 50", "at 7° from [10−1]": "over 50"}, "hole_density_of_states_mass_mₑ": 23, "effective_density_of_valence_states_at_300_K_per_cm3": 2.7e+21, "valence_top_at": "Γ", "distance_to_the_next_valence_band_of_its_spin_eV": 1.42, "distance_to_the_valence_top_of_the_other_spin_eV": 1.36}, "ground_state": {"method": "r²SCAN+U", "program": "dft", "energy_above_hull_meV_per_atom": 0, "magnetic_order": "ferromagnetic", "kind_of_order_is_decided_in_this_method": false}, "notes_on_the_results": {"notes": ["The valence band comes within 0.02 eV of its top at the zone-boundary point k = (0.5, 0.5, −0.5) too.", "Holes, whose edge lies at Γ: 100 mₑ along [101], 900 along b and 1200 at 7° from [10−1], with a harmonic mean of 260. Their band comes within 0.02 eV of that edge at the zone-boundary point k = (0.5, 0.5, −0.5), where the gap counts as direct. Their density-of-states mass, that of one band with both spins which would hold as many carriers as all their valleys do, is 22.7 mₑ. At the edge's own wavevector, the next band of its spin lies 1.49 eV lower. Among the states within 0.1 eV of the edge, that vertical distance falls to about 1.42 eV. The other spin's edge lies about 1.36 eV lower.", "The remaining notes are on the crystal's structure and ground state.", "The magnetic order is undecided, since the lowest states are too close to rank with confidence."], "on_the_method": {"known_error": "We have no test on magnets or on bands as narrow as its holes', whose masses depend strongly on the functional and the U, and whose real carriers often hop as small polarons."}}, "run_times": {"this_property": ["r²SCAN+U single point with band energies, 5 runs (12 atoms, 192 k-points, spin-polarised): from 46 s (bands at 72 k-points) to 88 s (bands at 320 k-points) on 16 vCPUs (Intel Xeon), summing to 6.0 min.", "BoltzTraP2, band interpolation and Boltzmann transport (12 atoms, 5 bands, 564 irreducible k-points): 6 s on 4 vCPUs (AMD EPYC).", "Together these used 96 vCPU-minutes."]}}